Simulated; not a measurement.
{"formula": "NiCo2Te4", "space_group": "C2/m", "property": "band gap", "method": {"name": "HSE06, without phonons or spin–orbit coupling", "program": "dft", "known_error": "In our tests HSE06 left no gap in two magnets that are measured to have one of about 1 eV or more."}, "notes": ["The calculation keeps the crystal's symmetry, so it could miss a gap that needs orbitals or charges to order, or atoms to pair.", "The remaining notes are on the crystal's structure and ground state.", "r²SCAN puts the magnetic metals Cr, Fe and Co too low in energy beside many of their compounds, so this crystal's energy above the hull may be too high."], "caution": "The crystal's structure or ground state is in some doubt; see the notes after the results.", "values": {"band_gap_eV": 0.0, "sizes_of_the_largest_moments_within_atomic_spheres_μB": {"Co": 1.13, "Ni": 1.05}}, "structure": {"cell": {"a": 12.717, "b": 3.885, "c": 6.656, "beta": 121}, "sites": [["Ni", "2a", 0, 0, 0], ["Co", "4i", 0.2539, 0, 0.264], ["Te", "4i", 0.1304, 0, 0.467], ["Te", "4i", 0.3663, 0, 0.0306]], "relaxed_in": "r²SCAN", "starting_structure": "a calculated one from the Alexandria database"}, "ground_state": {"method": "r²SCAN", "program": "dft", "energy_above_hull_meV_per_atom": 59, "band_gap_eV": 0.0, "band_gap_with_spin_orbit_eV": 0.0, "magnetic_order": "antiferromagnetic"}, "notes_on_the_results": {"notes": ["The remaining notes are on the crystal's structure and ground state.", "Another structure of this formula, one built by analogy with a form of NiCo₂S₄, in space group Fd-3m, lies 59 meV per atom below the crystal.", "DFT often gives a metal weak moments that the real one lacks, so this one's may not be real."]}, "run_times": {"this_property": ["HSE06 single point with band energies (14 atoms, 72 k-points, bands at 11 k-points, spin-polarised): 2.8 min on 16 vCPUs (AMD EPYC).", "HSE06 single point with band energies (14 atoms, 72 k-points, bands at 11 k-points, spin-polarised): 83 s on 32 vCPUs (AMD EPYC).", "PBEsol+U single point, 6 runs (14 atoms, 12 k-points, spin-polarised): 8 to 17 s each on 4 vCPUs (AMD EPYC), summing to 80 s.", "PBEsol+U search for the lowest filling of the orbitals (14 atoms, 12 k-points, spin-polarised, light settings): 40 s on 4 vCPUs (AMD EPYC).", "Together these used 96 vCPU-minutes."]}}